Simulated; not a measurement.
{"formula": "Y6SiAs2Te3", "space_group": "C2/m", "property": "Bader charges", "method": {"name": "r²SCAN+rVV10, with Bader's analysis of the density", "program": "our DFT code", "known_error": "In our tests on over 100 crystals, our DFT code's and VASP's mean charges of an element differed by 0.01 e in the median, and by about 0.3 e at most, in perchlorates, where our DFT code's match a calculation with all the electrons."}, "notes": ["A Bader charge is not an oxidation state: in a salt it's usually smaller, and in an alloy it also counts how the atoms share the space.", "Our own script averages the atoms' charges, and gives any maximum of the density on a bond between two like atoms of a non-metal or metalloid to those atoms.", "Electrons between the atoms, as in an electride, count as an atom's unless the density has a maximum there.", "The values leave out spin–orbit coupling."], "structure": {"cell": {"a": 18.566, "b": 4.194, "c": 8.546, "beta": 104.73}, "sites": [["Y", "4i", 0.1576, 0, 0.0976], ["Y", "4i", 0.1731, 0, 0.5666], ["Y", "4i", 0.4947, 0, 0.7705], ["Si", "2a", 0, 0, 0], ["As", "4i", 0.3329, 0, 0.6656], ["Te", "2c", 0, 0, 0.5], ["Te", "4i", 0.3317, 0, 0.1671]], "relaxed_in": "r²SCAN+rVV10", "starting_structure": "a calculated one from the Alexandria database"}, "values": {"mean_charges_e": {"Y": 1.73, "Si": -2.2, "As": -1.96, "Te": -1.43}, "mean_basin_volumes_Å3": {"Y": 16.4, "Si": 35.0, "As": 34.2, "Te": 40.1}}, "ground_state": {"method": "r²SCAN+rVV10", "program": "our DFT code", "energy_above_hull_meV_per_atom": 3, "magnetic_order": "none"}, "run_times": {"this_property": ["Our DFT code, r²SCAN+rVV10 single point with Bader charges (12 atoms, 288 k-points): 24 s on 16 vCPUs (AMD EPYC)."]}}